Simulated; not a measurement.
{"formula": "Zr2MnFe", "space_group": "Fm-3m", "property": "magnetic ordering temperature, exchange couplings and magnons", "method": {"name": "r²SCAN linear response, with a classical Monte Carlo", "program": "The DFT code and UppASD 6.0.2"}, "notes": ["The spins are turned slightly, with all the electrons free to relax, and the energy is mapped on E = −Σ J e·e over pairs of unit vectors, so a positive J favours parallel spins.", "The Curie–Weiss temperature is much rougher than an ordering temperature, and can have the wrong sign where couplings compete.", "A coupling's neighbours are the number of such pairs that an atom of its first site has, on average.", "The remaining notes are on the crystal's structure and ground state.", "r²SCAN puts the magnetic metals Cr, Fe and Co too low in energy beside many of their compounds, so one that has been made can seem unstable, most of all where that element is among its competing phases.", "r²SCAN can give a metal moments that are too large, or that the real one lacks, and can choose the wrong order."], "structure": {"cell": {"a": 6.596}, "sites": [["Zr", "8c", 0.25, 0.25, 0.25], ["Mn", "4a", 0, 0, 0], ["Fe", "4b", 0.5, 0.5, 0.5]], "relaxed_in": "r²SCAN", "starting_structure": "a calculated one from the Alexandria database"}, "values": {"curie_temperature_K": 909, "mean_field_temperature_K": 1170, "curie_weiss_temperature_K": 1170, "model_keeps_the_order": true, "magnon_bandwidth_meV": 377, "spin_wave_stiffness_meV_Å2": 932, "exchange_stiffness_pJ_per_m": 20, "mean_spins_with_what_they_induce_μB": {"Mn": 2.76, "Fe": 2.15}, "chief_couplings": [{"pair": "Mn–Fe", "distance_Å": 3.3, "neighbours": 6, "J_meV": 43.5}, {"pair": "Mn–Fe", "distance_Å": 5.71, "neighbours": 8, "J_meV": -6.8}, {"pair": "Mn–Mn", "distance_Å": 4.66, "neighbours": 12, "J_meV": 3.5}, {"pair": "Mn–Mn", "distance_Å": 6.6, "neighbours": 6, "J_meV": 8.1}, {"pair": "Mn–Mn", "distance_Å": 8.08, "neighbours": 24, "J_meV": 1.9}, {"pair": "Fe–Fe", "distance_Å": 6.6, "neighbours": 6, "J_meV": 9.0}]}, "ground_state": {"method": "r²SCAN", "program": "dft", "energy_above_hull_meV_per_atom": 126, "magnetic_order": "ferrimagnetic"}, "notes_on_the_results": {"notes": ["In this calculation it is a metal. The moment on Zr (0.80 μB) counts as induced, and not as a spin. Induced moments are by Hirshfeld's partitioning. The spins of Fe are given the atoms' own moments, by Hirshfeld's partitioning, since the DFT code's figure for the moment that turns with each is much smaller, or of the other sign. The magnons depend on that choice, and are rough.", "All of one atom's couplings add up to: Mn +345, Fe +245 meV. The model fades them out between 12 and 24 Å, and each sum is of the faded ones, though the chief couplings are given whole.", "In the model this order is stable against every small turn, so no spiral, canting or other order lies lower.", "The magnons are from linear spin-wave theory without anisotropy. The stiffness is for the crystal's own net moment, which is 0.79 times the sum of the model's spins. The higher magnons would be broadened by the electrons' spin flips.", "The response is on a k-mesh of 1,331 points, with a smearing of 0.1 eV.", "A metal's distant couplings converge slowly. In our test on 142 metals of up to 16 atoms, by the force theorem, a k-mesh 1.5 times as fine, with the couplings faded out by 36 Å, changed the mean-field temperature by a median 1%. It changed those stiffnesses and magnon speeds that we would give as values by a median 3%, and one in ten by over 14%, and it reversed the order's stability against small turns in 9 of the metals."]}, "run_times": {"this_property": ["r²SCAN single point (4 atoms, 6×6×6 k-mesh, spin-polarised, light settings): 6 s on 4 vCPUs (Intel Xeon).", "r²SCAN single point with exchange couplings (4 atoms, 11×11×11 k-mesh, spin-polarised): 4.7 min on 4 vCPUs (Intel Xeon).", "UppASD, classical Heisenberg Monte Carlo temperature scan with the model's ground state and spin waves (2 spins and 1,574 couplings per cell, supercells of some thousands of spins): 6.4 min on 4 vCPUs (AMD EPYC).", "Together these used 45 vCPU-minutes."]}}